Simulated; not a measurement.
{"series": "Monolayers with Cd on the site of a cation beside a vacancy on the site of an anion", "what_changes": "the host", "about": "These values are gathered from the members' own records, and the series may have further members that aren't given here. A pair of members is compared in the methods that have both. The methods disagree on it if two put it in opposite orders, each by more than any stated margin, and it's otherwise too close to tell if one is within that margin. Signs are counted likewise. A percentage is null where the mean size is within the margin. Agreement between methods doesn't show that they're right.", "quantities": [{"quantity": "the neutral defect's formation energy, with every element from its own phase, in eV", "methods_and_checks": ["Plane-wave DFT, of single defects or pairs in free-standing monolayers, in cells of 72 to 252 sites at Γ, with no spin–orbit coupling. Each charge's lowest shape and spin was searched for, and charged cells are corrected to a lone defect. HSE06, r²SCAN+rVV10 and rev-vdW-DF2 are relaxed on their own lattices. The screened hybrid, whose exact exchange follows the sheet's screening, is a single point on HSE06's structure. X_Y is X on a site of Y, v a vacancy, ad an adatom and i an interstitial. The levels missed their lab check, by about 15% of the gap against 12 that were measured on substrates, and ordered those no better than chance. HSE06's type of doping was right in 24 of 26 cases. No formation energy was checked against a measurement."], "members": [{"member": "Cd_B–v_N in h-BN", "note": "The defect bends or strains the whole cell, so its energies depend on the cell's size, and a substrate would change them.", "HSE06": 9.65, "r²SCAN+rVV10": 9.46, "rev-vdW-DF2": 9.06}, {"member": "Cd_In–v_Se in InSe", "HSE06": 2.92, "r²SCAN+rVV10": 2.96, "rev-vdW-DF2": 2.42}, {"member": "Cd_Sn–v_S in SnS₂", "HSE06": 1.37, "r²SCAN+rVV10": 1.69, "rev-vdW-DF2": 1.47}], "agreement": {"margin": 0.1, "all methods": {"on_each_member's_sign": {"agree": 3, "disagree": 0}, "on_each_pair's_order": {"agree": 3, "disagree": 0}}, "r²SCAN+rVV10 against HSE06": {"on_each_member's_sign": {"agree": 3, "disagree": 0}, "on_each_pair's_order": {"agree": 3, "disagree": 0}, "mean_difference": 0.0567, "mean_absolute_difference_as_percent_of_the_mean_size": 3.9, "mean_absolute_difference_in_changes_between_members_as_percent_of_their_mean_size": 6.2}, "rev-vdW-DF2 against HSE06": {"on_each_member's_sign": {"agree": 3, "disagree": 0}, "on_each_pair's_order": {"agree": 3, "disagree": 0}, "mean_difference": -0.33, "mean_absolute_difference_as_percent_of_the_mean_size": 8.5, "mean_absolute_difference_in_changes_between_members_as_percent_of_their_mean_size": 8.3}}}, {"quantity": "the (+1/0) level, in eV above the middle of each method's own gap", "methods_and_checks": ["Plane-wave DFT, of single defects or pairs in free-standing monolayers, in cells of 72 to 252 sites at Γ, with no spin–orbit coupling. Each charge's lowest shape and spin was searched for, and charged cells are corrected to a lone defect. HSE06, r²SCAN+rVV10 and rev-vdW-DF2 are relaxed on their own lattices. The screened hybrid, whose exact exchange follows the sheet's screening, is a single point on HSE06's structure. X_Y is X on a site of Y, v a vacancy, ad an adatom and i an interstitial. The levels missed their lab check, by about 15% of the gap against 12 that were measured on substrates, and ordered those no better than chance. HSE06's type of doping was right in 24 of 26 cases. No formation energy was checked against a measurement."], "members": [{"member": "Cd_B–v_N in h-BN", "note": "HSE06's gap is 5.67 eV.", "HSE06": -3.14, "screened hybrid": -3.05, "r²SCAN+rVV10": -3.11}, {"member": "Cd_In–v_Se in InSe", "note": "HSE06's gap is 2.27 eV.", "HSE06": -0.22, "screened hybrid": -0.29, "r²SCAN+rVV10": -0.5, "rev-vdW-DF2": -0.3}, {"member": "Cd_Sn–v_S in SnS₂", "note": "HSE06's gap is 2.52 eV. In HSE06 the charge +1 is never the lowest (negative U).", "HSE06": -0.97, "screened hybrid": -0.97, "r²SCAN+rVV10": -0.82, "rev-vdW-DF2": -0.67}], "agreement": {"margin": 0.1, "all methods": {"on_each_member's_sign": {"agree": 3, "disagree": 0}, "on_each_pair's_order": {"agree": 3, "disagree": 0}}, "screened hybrid against HSE06": {"on_each_member's_sign": {"agree": 3, "disagree": 0}, "on_each_pair's_order": {"agree": 3, "disagree": 0}, "mean_difference": 0.00667, "mean_absolute_difference_as_percent_of_the_mean_size": 3.7, "mean_absolute_difference_in_changes_between_members_as_percent_of_their_mean_size": 5.5}, "r²SCAN+rVV10 against HSE06": {"on_each_member's_sign": {"agree": 3, "disagree": 0}, "on_each_pair's_order": {"agree": 3, "disagree": 0}, "mean_difference": -0.0333, "mean_absolute_difference_as_percent_of_the_mean_size": 10.6, "mean_absolute_difference_in_changes_between_members_as_percent_of_their_mean_size": 14.7}, "rev-vdW-DF2 against HSE06": {"on_each_member's_sign": {"agree": 2, "disagree": 0}, "on_each_pair's_order": {"agree": 1, "disagree": 0}, "mean_difference": 0.11, "mean_absolute_difference_as_percent_of_the_mean_size": 31.9, "mean_absolute_difference_in_changes_between_members_as_percent_of_their_mean_size": 50.7}}}, {"quantity": "the (0/-1) level, in eV above the middle of each method's own gap", "methods_and_checks": ["Plane-wave DFT, of single defects or pairs in free-standing monolayers, in cells of 72 to 252 sites at Γ, with no spin–orbit coupling. Each charge's lowest shape and spin was searched for, and charged cells are corrected to a lone defect. HSE06, r²SCAN+rVV10 and rev-vdW-DF2 are relaxed on their own lattices. The screened hybrid, whose exact exchange follows the sheet's screening, is a single point on HSE06's structure. X_Y is X on a site of Y, v a vacancy, ad an adatom and i an interstitial. The levels missed their lab check, by about 15% of the gap against 12 that were measured on substrates, and ordered those no better than chance. HSE06's type of doping was right in 24 of 26 cases. No formation energy was checked against a measurement."], "members": [{"member": "Cd_B–v_N in h-BN", "note": "HSE06's gap is 5.67 eV.", "HSE06": 1.88, "screened hybrid": 2.16, "r²SCAN+rVV10": 1.65, "rev-vdW-DF2": 1.83}, {"member": "Cd_In–v_Se in InSe", "note": "HSE06's gap is 2.27 eV.", "HSE06": 0.1, "screened hybrid": 0.09, "r²SCAN+rVV10": -0.03, "rev-vdW-DF2": 0.14}, {"member": "Cd_Sn–v_S in SnS₂", "note": "HSE06's gap is 2.52 eV.", "HSE06": 1.32, "screened hybrid": 1.27, "r²SCAN+rVV10": 1.17}], "agreement": {"margin": 0.1, "all methods": {"on_each_member's_sign": {"agree": 2, "disagree": 0, "too_close_to_tell": 1}, "on_each_pair's_order": {"agree": 3, "disagree": 0}}, "screened hybrid against HSE06": {"on_each_member's_sign": {"agree": 2, "disagree": 0, "too_close_to_tell": 1}, "on_each_pair's_order": {"agree": 3, "disagree": 0}, "mean_difference": 0.0733, "mean_absolute_difference_as_percent_of_the_mean_size": 10.3, "mean_absolute_difference_in_changes_between_members_as_percent_of_their_mean_size": 18.5}, "r²SCAN+rVV10 against HSE06": {"on_each_member's_sign": {"agree": 2, "disagree": 0, "too_close_to_tell": 1}, "on_each_pair's_order": {"agree": 3, "disagree": 0}, "mean_difference": -0.17, "mean_absolute_difference_as_percent_of_the_mean_size": 15.5, "mean_absolute_difference_in_changes_between_members_as_percent_of_their_mean_size": 5.6}, "rev-vdW-DF2 against HSE06": {"on_each_member's_sign": {"agree": 1, "disagree": 0, "too_close_to_tell": 1}, "on_each_pair's_order": {"agree": 1, "disagree": 0}, "mean_difference": -0.005, "mean_absolute_difference_as_percent_of_the_mean_size": 4.5, "mean_absolute_difference_in_changes_between_members_as_percent_of_their_mean_size": 5.1}}}]}